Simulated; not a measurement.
{"formula": "RbPdAlF6", "space_group": "Pnma", "property": "magnetic ground state among collinear orders", "method": {"name": "r²SCAN", "program": "dft", "known_error": "On insulators without a U in our tests, it told rightly whether a magnet has a net moment or is an antiferromagnet in 124 of 135, missed measured ordered moments by 0.4 μB on average, and gave an order to 9 of 22 that really have none. Its competing phases and elements may have used one too. Put on one zero, their energies agreed within 0.13 meV per atom in nine of ten, but about one magnetic run in fifty ended in another state."}, "notes": ["The moments are spins alone, and a site's is that within a sphere whose radius is about 0.4 of its atom's shortest bond.", "A label such as F3 counts that element's sites, in the structure's order."], "caution": "Some of these results are doubtful; see the notes after them.", "structure": {"cell": {"a": 7.265, "b": 7.116, "c": 10.059}, "sites": [["Rb", "4c", 0.03, 0.25, 0.369], ["Pd", "4c", 0.2121, 0.25, 0.7354], ["Al", "4a", 0, 0, 0], ["F", "4c", 0.0365, 0.25, 0.0126], ["F", "4c", 0.4509, 0.25, 0.8595], ["F", "8d", 0.1252, 0.5047, 0.8459], ["F", "8d", 0.2126, 0.5346, 0.0893]], "relaxed_in": "r²SCAN", "starting_structure": "a calculated one from the Materials Project"}, "values": {"magnetic_order": "antiferromagnetic", "kind_of_order_is_decided_in_this_method": true, "net_moment_μB_per_formula_unit": 0.0, "site_moments_μB": {"Pd": [1.4, -1.4], "F3": [0.06, -0.06], "F4": [0.06, -0.06]}, "list_of_orders": [{"order": "the ground state's order (spins opposed in all of the Pd–Pd pairs at 3.62 Å, none at 6.20 Å and half at 7.12 Å)", "energy_meV_per_magnetic_atom": -2.3}, {"order": "spins opposed in all of the Pd–Pd pairs at 3.62 Å, half at 6.20 Å and 3/4 at 7.12 Å", "energy_meV_per_magnetic_atom": -2.2}, {"order": "spins opposed in all of the Pd–Pd pairs at 3.62 Å, all at 6.20 Å and none at 7.12 Å", "energy_meV_per_magnetic_atom": -2.2}, {"order": "spins opposed in half of the Pd–Pd pairs at 3.62 Å, half at 6.20 Å and half at 7.12 Å", "energy_meV_per_magnetic_atom": -1.2}, {"order": "parallel spins", "energy_meV_per_magnetic_atom": 0}]}, "ground_state": {"method": "r²SCAN", "program": "dft", "energy_above_hull_meV_per_atom": 0}, "notes_on_the_results": {"notes": ["By their coarse meshes of k-points, the list's energies can be several meV off.", "Spins are opposed in all of the Pd–Pd pairs at 3.64 Å. The spins form alternating (100) layers, 3.6 Å apart.", "This is the lowest state found from 12 collinear starts. The list's distances and energies, per Pd, are from rougher runs with fewer k-points, on the structure relaxed from parallel spins. With the two compared states relaxed and with the full k-points, this state lies 3.7 meV per Pd below parallel spins. The list leaves out further states, from −1.2 up.", "Without a U, the gap in r²SCAN of a compound with moments on an open d shell can be several times too narrow."]}}